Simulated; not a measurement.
{"formula": "Mn2CoGe", "space_group": "Imm2", "property": "a calculation that gave no result", "of": {"calculation": "a search for hops corrected by DFT", "settings": {"ion": "Mn", "by": "interstitial", "directions": 1}}, "method": {"name": "a search for hops corrected by DFT, for the crystal as relaxed in r²SCAN", "program": "UPET 0.3.1, and the DFT code"}, "notes": ["The remaining notes are on the crystal's structure and ground state.", "r²SCAN puts the magnetic metals Cr, Fe and Co too low in energy beside many of their compounds, so one that has been made can seem unstable, most of all where that element is among its competing phases.", "r²SCAN can give a metal moments that are too large, or that the real one lacks, and can choose the wrong order.", "r²SCAN's large moments on Mn made several metals' volumes over 5% too large in our tests."], "caution": "The crystal's structure or ground state is in some doubt; see the notes after the results.", "structure": {"cell": {"a": 3.331, "b": 3.972, "c": 7.922}, "sites": [["Mn", "2a", 0, 0, 0], ["Mn", "2b", 0, 0.5, 0.2505], ["Co", "2a", 0, 0, 0.5023], ["Ge", "2b", 0, 0.5, 0.7566]], "relaxed_in": "r²SCAN", "starting_structure": "a calculated one from the Materials Project"}, "ground_state": {"method": "r²SCAN", "program": "dft", "energy_above_hull_meV_per_atom": 92, "magnetic_order": "antiferromagnetic"}, "notes_on_the_results": {"notes": ["No barrier is given for interstitial Mn, since DFT didn't settle the saddle in 10 steps from the learned potential's structure. The search ran in the learned potential PET-OMat, in a supercell of 64 atoms that repeats every 10.4 Å, with the crystal's lattice held. The interstitial is neutral, since the crystal is a metal. As the potential relaxes it in this supercell, without DFT, the interstitial can rest in several forms. Form A is at (0.50, 0.00, 0.10), with 2 Mn at 2.09 Å, 1 Ge at 2.28 Å and 2 Co at 2.33 Å (1 atom of Ge has moved 1.0 Å). Form B, which is 0.12 eV higher, is at (0.00, 0.00, 0.65), with 1 Co at 2.11 Å, 2 Mn at 2.15 Å and 2 Ge at 2.39 Å. Form C, which is 0.21 eV higher, is at (0.11, 0.00, 0.51), with 1 Co at 2.17 Å and 3 Mn at 2.22 to 2.41 Å (2 atoms of Co and Ge have moved up to 1.8 Å). Form D, which is 0.41 eV higher, is at (0.00, 0.00, 0.39), with 1 Co at 2.08 Å, 2 Ge at 2.28 Å and 6 Mn at 2.32 to 2.64 Å (1 atom of Co has moved 1.2 Å). In r²SCAN, form C is the lowest, and form A is 0.92 eV higher. Energies are counted from the interstitial's lowest form, and the potential's values, in the same supercell, are in brackets. Those values, all of the potential's other figures below and the lengths of the hops come from structures that the potential relaxed and DFT didn't. The potential's figures are counted from its own lowest form, which it puts 0.21 eV below the one that is lowest in r²SCAN. The interstitial's hop calculated in r²SCAN is one from form A to form A, in which 2 atoms move together, by 1.85 and 1.84 Å, with its saddle at 1.24 eV (0.43). DFT's steps broke off before they had settled the saddle at 1.24 eV, so that energy is only the last step's, and is no result. The potential's own energies, on structures that it relaxed and DFT didn't, give 0.43 eV in this supercell. Taken as they stand, DFT's give a path along a at 1.24 eV. That figure comes from a run that broke down, so it is no result. For such a defect a potential can be much farther from DFT than for a simple ion in a salt. In the supercell the potential has 0.43 eV for the saddle that limits its own easiest path, and on the same structures, with no atom moved, a second potential, MACE-MPA-0, has 0.54 eV.", "The remaining notes are on the crystal's structure and ground state.", "The crystal's relaxation began in space group F-43m with 4 atoms in the primitive cell, and didn't keep that symmetry.", "Against the structure on which the magnetic orders were first compared, the lowest one's relaxation strains the crystal by up to 28.0%."]}, "run_times": {"this_calculation": ["The learned potential PET-OMat, relaxations and nudged elastic bands for an interstitial's hops, then single points of the smaller cell in MACE-MPA-0 (65 atoms, at least 17 paths, minima and saddles relaxed again with 321 atoms): 4.4 h on 16 vCPUs (AMD EPYC).", "The learned potential PET-OMat, finite-difference Hessian to precondition DFT's steps, 3 runs (65 atoms): 25 to 30 s each on 4 vCPUs (Intel Xeon), summing to 83 s.", "r²SCAN single point, 22 runs (65 atoms, 4×4×4 k-mesh, spin-polarised): 2.2 to 12 min each on 16 vCPUs (AMD EPYC), summing to 1.7 h.", "Together these used 98 vCPU-hours."]}}